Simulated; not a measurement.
{"formula": "Ra2SrPuO6", "space_group": "P2_1/c", "property": "altermagnetism and spin splitting", "method": {"name": "r²SCAN+U (U = 1 eV on Pu)", "program": "dft", "known_error": "Its classing of a given order agreed with a second analysis for all 137 antiferromagnets in our tests, so it is as sure as the calculated order and structure."}, "notes": ["The values leave out spin–orbit coupling.", "The remaining notes are on the crystal's structure and ground state.", "Nearly all the compounds of Ra from which the hull is built are copies of like elements' compounds, so a missing competing phase is likelier than usual.", "The moments on plutonium are the spins alone, without the orbital moment, which opposes the spin and is usually as large or larger. The real moments on plutonium, and their order, may be quite different, or they may vanish.", "With spin–orbit coupling a gap in r²SCAN+U is usually too narrow, so it needn't be nearer the real one than the gap without.", "r²SCAN+U can choose the wrong magnetic order, or give one to a crystal that really has none."], "caution": "The crystal's structure or ground state is in some doubt; see the notes after the results.", "values": {"is_altermagnet": false, "largest_spin_moment_within_a_sphere_μB": 2.14, "best_other_order_less_best_altermagnet_meV_per_magnetic_atom": -1.9}, "structure": {"cell": {"a": 6.354, "b": 6.28, "c": 10.879, "beta": 125.15}, "sites": [["Ra", "4e", 0.2545, 0.0151, 0.7509], ["Sr", "2a", 0, 0, 0], ["Pu", "2d", 0.5, 0, 0.5], ["O", "4e", 0.2043, 0.0117, 0.2723], ["O", "4e", 0.2863, 0.7089, 0.0335], ["O", "4e", 0.3303, 0.2494, 0.0375]], "relaxed_in": "r²SCAN+U (U = 1 eV on Pu)", "starting_structure": "a guess, made by putting other elements into another crystal's structure, with its cell estimated from like compounds, by learned potentials and a fit to DFT's volumes"}, "ground_state": {"method": "r²SCAN+U", "program": "dft", "energy_above_hull_meV_per_atom": 0, "magnetic_order": "antiferromagnetic"}, "notes_on_the_results": {"notes": ["In the calculated order, spins are parallel out to 6.28 Å, and opposed in all of the Pu–Pu pairs at 6.33 Å and in all at 6.35 Å. The real crystal's pattern can be another.", "It isn't an altermagnet, since a translation takes one spin's atoms to the other's, which makes the two spins' bands the same at every k-point. Of the orders that were searched, the best altermagnet lies 1.9 meV per Pu higher. That compares the best order of each sort on the structure and k-points of the search's rougher runs, and so leaves out what each gains by relaxing.", "The remaining notes are on the crystal's structure and ground state.", "The ground state's band edges weren't searched for again with spin–orbit coupling, so its gap with that may be too wide."]}}